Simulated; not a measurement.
{"material": "YSb on ZnTe(001)", "family": "semiconductors under one contact", "design": {"semiconductor": "ZnTe", "face": "(001)", "contact": "YSb"}, "name": "YSb on ZnTe(001)", "semiconductor": "ZnTe", "semiconductor_face": "(001)", "contact": "YSb", "contact_structure": "rock salt", "contact_space_group": "Fm-3m", "spin": "none, so any magnetic order is left out", "terminating_element": null, "segregated_element": null, "method": "Periodic cells of alternating semiconductor and contact, each with two interfaces and its own orientation of the contact, which takes the strain. The learned potential PET-MAD chose each cell's endings and arrangement. Our DFT code then relaxed all but the semiconductor's middle in r²SCAN (PAW, 480 eV). A barrier joins r²SCAN's Fermi level to the bulk's HSE06 band edges through the electrostatic potential in that middle, with spin–orbit coupling in the valence edge. It and the interface energy are means of the cell's two interfaces. The interface energy is against the bulk semiconductor and the strained contact, whose strain energy is the learned potential's, at the chemical potentials given, which are in the middle of any range that is left free, and against the pure element for any added atoms. That with no reservoir has each cell at the potentials that favour it least, of those that the two crystals allow. A relaxation has settled once its forces are under 0.12 eV/Å and the next step promises under 0.03 eV, or once they are under 0.35 eV/Å and two steps have gained under 0.03 eV.", "check_against_measurements": {"summary": "The calculated electron barriers were compared with 84 published values, for cleanly laid metals and a few silicides on 16 semiconductors, and their difference between two semiconductors under one contact was 0.42 eV off (root mean square), or 0.38 eV without two partly finished cases. Diamond, SiC, GaN and ZnO were then set aside, as their barriers had been 0.6 to 1.2 eV off in separate checks of changing the contact, and on the other eleven it was 0.30 eV off, against 0.58 eV for predicting none, with barriers that were 0.16 eV too low on average, and nearly 0.4 eV on ZnS, ZnTe and CdTe. The difference between two contacts on one III–V crystal was worse than predicting none, and so was that between two nitrides or other such compounds on Si or Ge. On Ge, counting a later comparison, six of the seven contacts that were calculated under 0.35 eV measure 0.49 to 0.60. The ordered alloys, InAs, GaSb, AlSb, AlP, BP, BAs, BeTe, CdSe, the polar faces of CdS, compound contacts on any of these but Si and Ge, hole barriers, interface energies and the effect of changing the face are unchecked.", "properties": {"electron barrier": {"bar": "missed, with an error in a change of 0.42 eV, against a bar of 0.40 and 1.50 for predicting no change, once two partly finished cases are counted", "least_change_taken_as_resolved": "0.45 eV"}}, "failed": {"a barrier's change between two contacts on one III–V crystal": "an error in a change of 0.22 eV, against a bar of 0.40 and 0.17 for predicting no change", "a barrier's change between two nitrides or other such compounds on Si or Ge": "an error in a change of 0.36 eV, against a bar of 0.40 and 0.26 for predicting no change"}}, "notes": ["every interface is clean and at 0 K; the search lets the outer 3 to 4 Å of each crystal mix, which for a reactive metal can take up most or all of the contact, as that may be only 11 Å thick", "the search is short and can miss the lowest arrangement, and the barriers have no image lowering or band bending", "the k-mesh is shifted to leave out the zone's centre, so states at a band's very edge aren't sampled; a negative barrier means that the Fermi level lies in the band, and its size is rough", "VASP supplied the band edges' small steps from the k-mesh to the true extrema, and the spin–orbit shift"], "caution": "Some of these results are doubtful; see the notes after them.", "electron_barrier_eV": 1.26, "hole_barrier_eV": 0.7, "hse06_band_gap_eV": 1.96, "interface_energy_J_per_m2": -0.46, "interface_energy_with_no_reservoir_J_per_m2": 1.12, "values_are": "means over the cells", "cells_without_a_result": 0, "barrier_standard_error_eV": 0.53, "barrier_standard_error_is": "from the difference between a cell's two interfaces", "chemical_potentials_against_the_elements_eV": {"Zn": -0.57, "Te": -0.57, "Y": -1.42, "Sb": -1.42}, "cells": [{"contact_face": "(100)", "contact_strains_percent": [-1.5, -1.5], "area_angstrom2": 37.4, "formula": "Sb7Te19Y11Zn16", "electron_barrier_eV": 1.26, "hole_barrier_eV": 0.7, "interface_energy_J_per_m2": -0.46, "rough_electron_barriers_at_the_semiconductors_upper_and_lower_faces_from_the_field_in_its_middle_eV": [0.73, 1.79], "k_mesh": [4, 4, 1], "largest_force_eV_per_angstrom": 0.075, "relaxation_settled": true, "thickest_mixed_layer_angstrom": 3.2, "contact_atoms": 18, "contact_atoms_over_3.6_angstrom_from_the_semiconductors": 10, "structure_from_the_learned_potential": {"lattice_angstrom": [[4.324, 4.324, 0.0], [-4.324, 4.324, 0.0], [3.305, -0.425, 41.65]], "species": ["Te", "Sb", "Y", "Y", "Te", "Te", "Y", "Zn", "Zn", "Te", "Te", "Zn", "Zn", "Te", "Te", "Zn", "Zn", "Te", "Te", "Zn", "Zn", "Te", "Te", "Zn", "Zn", "Te", "Te", "Zn", "Zn", "Te", "Te", "Zn", "Zn", "Te", "Te", "Zn", "Zn", "Te", "Te", "Y", "Y", "Y", "Y", "Sb", "Sb", "Y", "Y", "Sb", "Sb", "Y", "Y", "Sb", "Sb"], "cartesian_positions_angstrom": [[-0.003, 4.737, -16.846], [-0.004, 0.416, -16.732], [-2.15, 2.572, -16.717], [2.144, 2.571, -16.727], [-2.39, 2.48, -13.744], [2.375, 2.489, -13.752], [-0.002, 0.601, -13.596], [-1.233, 2.207, -11.255], [1.233, 2.207, -11.259], [-2.15, 4.341, -9.95], [2.156, 4.34, -9.952], [0.002, 8.585, -8.424], [0.002, 4.386, -8.389], [0.001, 2.158, -6.906], [0.0, 6.494, -6.832], [2.162, 6.486, -5.35], [2.162, 2.162, -5.35], [-2.162, 4.324, -3.822], [2.162, 4.324, -3.822], [4.324, 4.324, -2.293], [0.0, 4.324, -2.293], [0.0, 2.162, -0.764], [0.0, 6.486, -0.764], [2.162, 6.486, 0.764], [2.162, 2.162, 0.764], [-2.162, 4.324, 2.293], [2.162, 4.324, 2.293], [4.324, 4.324, 3.822], [0.0, 4.324, 3.822], [0.0, 2.162, 5.35], [0.0, 6.486, 5.35], [2.198, 6.486, 6.887], [2.128, 2.161, 6.838], [-2.138, 4.367, 8.443], [2.184, 4.28, 8.441], [0.038, 5.267, 9.713], [0.038, 7.702, 9.718], [-1.041, 4.255, 12.346], [3.278, 4.4, 12.333], [1.04, 6.492, 12.471], [1.179, 2.162, 12.642], [-1.017, 4.316, 15.583], [3.308, 4.33, 15.561], [1.148, 2.163, 15.57], [1.128, 6.486, 15.502], [1.135, 6.481, 18.648], [1.138, 2.157, 18.687], [3.297, 4.322, 18.614], [-1.027, 4.318, 18.649], [-1.024, 4.32, 21.753], [3.298, 4.312, 21.688], [1.132, 2.154, 21.788], [1.14, 6.478, 21.77]]}, "structure_relaxed_in_r2scan": {"lattice_angstrom": [[4.324, 4.324, 0.0], [-4.324, 4.324, 0.0], [3.303, -0.42, 41.653]], "species": ["Te", "Sb", "Y", "Y", "Te", "Te", "Y", "Zn", "Zn", "Te", "Te", "Zn", "Zn", "Te", "Te", "Zn", "Zn", "Te", "Te", "Zn", "Zn", "Te", "Te", "Zn", "Zn", "Te", "Te", "Zn", "Zn", "Te", "Te", "Zn", "Zn", "Te", "Te", "Zn", "Zn", "Te", "Te", "Y", "Y", "Y", "Y", "Sb", "Sb", "Y", "Y", "Sb", "Sb", "Y", "Y", "Sb", "Sb"], "cartesian_positions_angstrom": [[-0.004, 4.73, -16.776], [-0.004, 0.408, -16.727], [-2.163, 2.563, -16.716], [2.154, 2.564, -16.717], [-2.272, 2.554, -13.749], [2.274, 2.547, -13.751], [-0.004, 0.505, -13.558], [-1.227, 2.211, -11.229], [1.227, 2.211, -11.232], [-2.138, 4.343, -9.947], [2.14, 4.342, -9.948], [0.001, 8.58, -8.435], [0.001, 4.384, -8.38], [0.0, 2.154, -6.906], [0.0, 6.496, -6.833], [2.162, 6.486, -5.35], [2.162, 2.162, -5.35], [-2.162, 4.324, -3.822], [2.162, 4.324, -3.822], [4.324, 4.324, -2.293], [0.0, 4.324, -2.293], [0.0, 2.162, -0.764], [0.0, 6.486, -0.764], [2.162, 6.486, 0.764], [2.162, 2.162, 0.764], [-2.162, 4.324, 2.293], [2.162, 4.324, 2.293], [4.324, 4.324, 3.822], [0.0, 4.324, 3.822], [0.0, 2.162, 5.35], [0.0, 6.486, 5.35], [2.2, 6.487, 6.891], [2.126, 2.162, 6.85], [-2.152, 4.359, 8.437], [2.172, 4.291, 8.435], [0.02, 5.256, 9.718], [0.019, 7.718, 9.72], [-1.023, 4.227, 12.36], [3.303, 4.426, 12.356], [1.006, 6.486, 12.455], [1.211, 2.164, 12.558], [-1.014, 4.332, 15.532], [3.308, 4.314, 15.526], [1.124, 2.161, 15.535], [1.127, 6.485, 15.522], [1.132, 6.482, 18.629], [1.145, 2.16, 18.64], [3.31, 4.328, 18.634], [-1.016, 4.315, 18.649], [-1.02, 4.32, 21.778], [3.304, 4.324, 21.74], [1.14, 2.159, 21.779], [1.137, 6.483, 21.777]]}}], "notes_on_the_results": {"notes": ["in cell 1 the two interfaces together are rich in the semiconductor's anions, as the search could choose among a face's endings and add atoms; a real contact with fewer to draw on could have another barrier", "in its cell the two crystals have mixed, so the interface isn't abrupt: the barrier there is that of the mixed layer found, and not of the contact's own crystal and face, and the interface energy includes the heat of that reaction, as far as this thin cell and short search let it go", "the search could add or remove atoms at the chemical potentials given, as if from a reservoir, and the interface energy includes what that gained; had the two crystals been their only source, with pure elements left over, the same cells would give 1.12 J/m², or less if those elements reacted in turn", "the calculated gap is 0.2 to 0.4 eV narrower than the measured one"]}, "run_times": ["structure search with the learned potential PET-MAD, 2 runs (53 to 134 atoms): 214 to 468 s each on 16 vCPUs (AMD EPYC, Intel Xeon).", "r²SCAN relaxation in our DFT code (53 atoms): 53 s on 16 vCPUs (AMD EPYC).", "r²SCAN single point in our DFT code (53 atoms): 165 s on 16 vCPUs (AMD EPYC)."]}